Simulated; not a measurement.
{"material": "YNi2B2", "space_group": "C2/c (15)", "method": "Plane-wave PAW DFT in our DFT code, on a perfect, fully ordered crystal, which may really be disordered, or stable only at another pressure or temperature. The main method, r²SCAN, relaxed it at 0 K within its space group, and searched its primitive cell for a lower electronic or magnetic state. Its Fermi surface is in r²SCAN, PBEsol, LAK (the meta-GGA of Lebeda, Aschebrock and Kümmel), HSE06 and r²SCAN with spin–orbit coupling, all from that structure and any moments, with no further search. Spin–orbit coupling is left out unless it's named. The interpolated bands were cut into sheets at a row of energies, for a thermal mean at 295 K, and Chambers's formula was summed over the electrons' semiclassical orbits on them, without magnetic breakdown. Except in any section on phonons, the scattering isn't calculated. Every state is assumed to have either the same mean free path λ or the same relaxation time, whose size then cancels from the weak-field Hall coefficient.", "definitions": "The Hall tensor R is that of E = (R B) × J, and is negative for electrons. Its mean is a third of its trace. The Hall density is 1/|eR|, from that mean, and counts the carriers only for a single round pocket. ρλ is the resistivity times an equal path, and its mean is that of the mean conductivity. The Hall mobility is the size of the mean R over the mean resistivity, so in an anisotropic metal it mixes directions. It's left out where the anisotropy is extreme, or puts it above the mobility for every choice of axes. The ballistic conductance is per area of the named plane. x lies along a, y in the plane of a and b, and z at right angles to both.", "tests": "Our tests, as shares of a Hall tensor's largest component (or of 0.5e-10 m³/C, if that is more), for assumed scattering: in the main method, finer meshes and sheets moved about 4,000 metals' tensors at 0 K by a median 0.3%, about one in 100 by over 10%, and the worst by 56%. Our own sum over the triangles stands in for the orbits where the usual sheets failed, where ρλ differs over tenfold between directions, or where the tensors at 0 and 295 K lie very far apart. In PBEsol, VASP with BoltzTraP2 repeated 131 cells of up to 8 atoms within a median 2.5% for equal paths and 5% for equal times, though a tenth were over about 20% off, and the worst 73%. The finer settings moved the mean transverse magnetoresistance at 100 T nm by a median 0.3% of itself and up to 20%, where it's over 0.001%. HSE06's k-mesh is twice as coarse as the others', and neither it nor the phonons' meshes were tested.", "lab_check": "Our Hall coefficients missed their lab check, which was fixed beforehand for equal paths. In 15 nonmagnetic compounds at room temperature, two of them silicides and none an aluminide, the main method's differed from the measured ones by a median 59%, with one sign wrong, and 5 of 14 elements' signs were wrong too. For equal times the compounds' differed by 57%, with no sign wrong. With the phonons' own scattering they differed by 39%, with no sign wrong, in the 14 that gave a value. Most of the measurements are of films or were read off figures, and three doubtful ones were left out. Other studies of three of our worst misses, which we looked for only afterwards, differ from those used by up to tenfold and lie nearer to ours, so these figures may overstate our errors up to twofold.", "doubts": ["Some of these results are doubtful; see the notes after them."], "with_the_phonons'_scattering": "Its phonons weren't calculated, so its stability is unchecked too.", "Hall_coefficient_at_295_K_for_assumed_scattering_1e-10_m3_C": {"r²SCAN": {"equal_mean_free_paths": {"xx": 1.83, "xz": -0.527, "yy": 0.43, "zx": -0.577, "zz": -0.664, "mean": 0.532}, "equal_relaxation_times": {"xx": 3.27, "xz": 0.558, "yy": 1.34, "zx": -0.279, "zz": -1.42, "mean": 1.06}}, "PBEsol": {"equal_mean_free_paths": {"xx": 1.37, "xz": -0.676, "yy": 0.6, "zx": -0.582, "zz": -0.456, "mean": 0.503}, "equal_relaxation_times": {"xx": 2.94, "xz": 0.356, "yy": 1.32, "zx": -0.326, "zz": -1.23, "mean": 1.01}}, "LAK": {"equal_mean_free_paths": {"xx": 1.79, "xz": -0.544, "yy": 0.565, "zx": -0.559, "zz": -0.694, "mean": 0.553}, "equal_relaxation_times": {"xx": 3.38, "xz": 0.753, "yy": 1.46, "zx": -0.16, "zz": -1.26, "mean": 1.19}}, "HSE06": {"equal_mean_free_paths": {"xx": 1.8, "xz": -0.624, "yy": 0.825, "zx": -0.7, "zz": -1.09, "mean": 0.512}, "equal_relaxation_times": {"xx": 3.2, "xz": 0.579, "yy": 1.75, "zx": -0.245, "zz": -0.856, "mean": 1.37}}, "r²SCAN with spin–orbit coupling": {"equal_mean_free_paths": {"xx": 1.82, "xz": -0.531, "yy": 0.527, "zx": -0.573, "zz": -0.646, "mean": 0.568}, "equal_relaxation_times": {"xx": 3.23, "xz": 0.545, "yy": 1.4, "zx": -0.271, "zz": -1.34, "mean": 1.09}}}, "its_mean_for_equal_paths": {"sign": "All 5 methods with a value have it positive, though they share that assumption.", "range_across_methods_1e-10_m3_C": 0.065, "as_percent_of_their_mean_size": 12.0}, "from_that_mean": {"r²SCAN": {"sign": "as of holes", "Hall_density_1e22_per_cm3": 11.7, "Hall_density_per_atom": 1.41, "Hall_mobility_for_each_nm_of_path_cm2_V_s": 0.338}, "PBEsol": {"sign": "as of holes", "Hall_density_1e22_per_cm3": 12.4, "Hall_density_per_atom": 1.49, "Hall_mobility_for_each_nm_of_path_cm2_V_s": 0.323}, "LAK": {"sign": "as of holes", "Hall_density_1e22_per_cm3": 11.3, "Hall_density_per_atom": 1.36, "Hall_mobility_for_each_nm_of_path_cm2_V_s": 0.347}, "HSE06": {"sign": "as of holes", "Hall_density_1e22_per_cm3": 12.2, "Hall_density_per_atom": 1.47, "Hall_mobility_for_each_nm_of_path_cm2_V_s": 0.323}, "r²SCAN with spin–orbit coupling": {"sign": "as of holes", "Hall_density_1e22_per_cm3": 11.0, "Hall_density_per_atom": 1.32, "Hall_mobility_for_each_nm_of_path_cm2_V_s": 0.36}}, "by_band_in_r²SCAN_for_equal_paths": {"about": "The bands near the Fermi level, upwards in energy, but for those with next to no part. Two that a screw axis sticks together on a face of the zone count as one.", "bands": [{"percent_of_the_conductivity": 54.2, "part_of_the_mean_Hall_coefficient_1e-10_m3_C": 3.01}, {"percent_of_the_conductivity": 34.1, "part_of_the_mean_Hall_coefficient_1e-10_m3_C": -1.3}, {"percent_of_the_conductivity": 11.7, "part_of_the_mean_Hall_coefficient_1e-10_m3_C": -1.18}]}, "magnetoresistance": {"about": "The rise of the resistivity in a field, in % and to no finer than 0.001, for equal paths. It depends only on the field times the path. A mean is over fields and currents along x, y and z. These values have no lab check.", "transverse_mean": {"r²SCAN": {"100 T nm": 1.4, "1000 T nm": 43.0}, "PBEsol": {"100 T nm": 1.4, "1000 T nm": 44.0}, "LAK": {"100 T nm": 1.3, "1000 T nm": 43.0}, "HSE06": {"100 T nm": 1.2, "1000 T nm": 40.0}, "r²SCAN with spin–orbit coupling": {"100 T nm": 1.3, "1000 T nm": 43.0}}, "longitudinal_mean": {"r²SCAN": {"100 T nm": 0.66, "1000 T nm": 18.0}, "PBEsol": {"100 T nm": 0.68, "1000 T nm": 18.0}, "LAK": {"100 T nm": 0.64, "1000 T nm": 17.0}, "HSE06": {"100 T nm": 0.59, "1000 T nm": 16.0}, "r²SCAN with spin–orbit coupling": {"100 T nm": 0.6, "1000 T nm": 17.0}}, "in_r²SCAN_at_100_T_nm": {"field along x": {"current along x": 0.59, "current along y": 0.55, "current along z": 1.7}, "field along y": {"current along x": 1.1, "current along y": 0.36, "current along z": 1.7}, "field along z": {"current along x": 1.9, "current along y": 1.2, "current along z": 1.0}}}, "Fermi_surface": {"r²SCAN": {"rho_lambda_1e-16_ohm_m2": {"xx": 15.0, "xz": 2.51, "yy": 12.2, "zx": 2.51, "zz": 24.6, "mean": 15.7}, "mean_speed_1e5_m_s": 3.81, "ballistic_conductance_1e15_S_m2": {"(001)": 0.365, "(100)": 0.428, "(010)": 0.557, "(110)": 0.513, "(101)": 0.351, "(011)": 0.484, "(111)": 0.43}}, "PBEsol": {"rho_lambda_1e-16_ohm_m2": {"xx": 14.4, "xz": 2.48, "yy": 12.4, "zx": 2.48, "zz": 24.6, "mean": 15.6}, "mean_speed_1e5_m_s": 3.65, "ballistic_conductance_1e15_S_m2": {"(001)": 0.367, "(100)": 0.436, "(010)": 0.551, "(110)": 0.513, "(101)": 0.354, "(011)": 0.483, "(111)": 0.43}}, "LAK": {"rho_lambda_1e-16_ohm_m2": {"xx": 15.4, "xz": 2.39, "yy": 12.1, "zx": 2.39, "zz": 25.6, "mean": 15.9}, "mean_speed_1e5_m_s": 3.79, "ballistic_conductance_1e15_S_m2": {"(001)": 0.354, "(100)": 0.422, "(010)": 0.559, "(110)": 0.512, "(101)": 0.345, "(011)": 0.48, "(111)": 0.426}}, "HSE06": {"rho_lambda_1e-16_ohm_m2": {"xx": 15.8, "xz": 2.71, "yy": 11.8, "zx": 2.71, "zz": 25.2, "mean": 15.8}, "mean_speed_1e5_m_s": 4.75, "ballistic_conductance_1e15_S_m2": {"(001)": 0.357, "(100)": 0.416, "(010)": 0.567, "(110)": 0.518, "(101)": 0.341, "(011)": 0.488, "(111)": 0.43}}, "r²SCAN with spin–orbit coupling": {"rho_lambda_1e-16_ohm_m2": {"xx": 15.1, "xz": 2.53, "yy": 12.2, "zx": 2.53, "zz": 24.9, "mean": 15.8}, "mean_speed_1e5_m_s": 3.79, "ballistic_conductance_1e15_S_m2": {"(001)": 0.362, "(100)": 0.426, "(010)": 0.555, "(110)": 0.511, "(101)": 0.349, "(011)": 0.482, "(111)": 0.428}}}, "at_0_K": {"Hall_coefficient_1e-10_m3_C": {"r²SCAN": {"equal_mean_free_paths": {"xx": 1.8, "xz": -0.552, "yy": 0.272, "zx": -0.623, "zz": -0.761, "mean": 0.437}, "equal_relaxation_times": {"xx": 3.34, "xz": 0.532, "yy": 1.38, "zx": -0.333, "zz": -1.58, "mean": 1.05}}}, "largest_change_of_a_component_with_finer_meshes_and_sheets_in_r²SCAN": {"equal_mean_free_paths": {"1e-10_m3_C": 0.002, "percent_of_the_largest_component": 0.1}, "equal_relaxation_times": {"1e-10_m3_C": 0.004, "percent_of_the_largest_component": 0.1}}}, "copper_calculated_likewise": {"Hall_coefficient_at_295_K_1e-10_m3_C": {"with_the_phonons'_scattering": {"r²SCAN": -0.399, "PBEsol": -0.389, "RPBE": -0.477}, "equal_mean_free_paths": {"r²SCAN": -0.357, "PBEsol": -0.358, "LAK": -0.35, "HSE06": -0.375}, "equal_relaxation_times": {"r²SCAN": -0.452, "PBEsol": -0.453, "LAK": -0.444, "HSE06": -0.472}}, "transverse_magnetoresistance_at_100_T_nm_percent": {"r²SCAN": 0.027, "PBEsol": 0.027, "LAK": 0.027, "HSE06": 0.028}}, "structure_in_r²SCAN": {"conventional_cell": {"lengths_A": [8.3756, 5.2778, 6.8033], "angles_deg": [90.0, 126.97, 90.0]}, "primitive_vectors_A": [[4.1878, -2.6389, 0.0], [4.1878, 2.6389, 0.0], [-4.092, 0.0, 5.4351]], "fractional_sites": [["Y", 0.8818, 0.1182, 0.25], ["Y", 0.1182, 0.8818, 0.75], ["Ni", 0.7194, 0.5309, 0.7004], ["Ni", 0.4691, 0.2806, 0.7996], ["Ni", 0.2806, 0.4691, 0.2996], ["Ni", 0.5309, 0.7194, 0.2004], ["B", 0.8447, 0.4968, 0.0262], ["B", 0.5032, 0.1553, 0.4738], ["B", 0.1553, 0.5032, 0.9738], ["B", 0.4968, 0.8447, 0.5262]]}, "notes_on_the_results": {"doubts": ["In HSE06 the program warned of a possible lower state, with a gap or unpaired spins, though true metals can get that warning too. None was searched for.", "In r²SCAN its bands' parts of the mean Hall coefficient for equal paths nearly cancel, so unequal scattering could change even its sign.", "In r²SCAN its ρλ differs 2.1-fold between directions, so a polycrystal's Hall coefficient can lie far from this mean."]}, "run_times": ["r²SCAN relaxation of the crystal, with a search for lower electronic states, in our DFT code (10 atoms): 305 s on 32 vCPUs (Intel Xeon).", "r²SCAN Fermi sheets at 295 K, with their orbits in a magnetic field, in our DFT code (10 atoms): 192 s on 16 vCPUs (AMD EPYC).", "r²SCAN Fermi sheets at 0 K, with their orbits in a magnetic field, in our DFT code, 2 runs (10 atoms): 35 to 89 s each on 16 vCPUs (AMD EPYC).", "PBEsol Fermi sheets at 295 K, with their orbits in a magnetic field, in our DFT code (10 atoms): 190 s on 16 vCPUs (Intel Xeon).", "LAK Fermi sheets at 295 K, with their orbits in a magnetic field, in our DFT code (10 atoms): 196 s on 16 vCPUs (AMD EPYC).", "HSE06 Fermi sheets at 295 K, with their orbits in a magnetic field, in our DFT code (10 atoms): 301 s on 16 vCPUs (Intel Xeon).", "r²SCAN with spin–orbit coupling Fermi sheets at 295 K, with their orbits in a magnetic field, in our DFT code (10 atoms): 229 s on 16 vCPUs (AMD EPYC)."]}